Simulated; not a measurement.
{"formula": "Bi4Se3S3", "space_group": "Pmc2_1", "property": "point defect", "of": {"defect": "S on Bi's site", "site": ["Bi", "2b", 0.5, 0.2114, 0.6505]}, "method": {"name": "r²SCAN+rVV10 supercell at one k-point, searched from several starting structures in PBEsol, corrected for its size, and set against HSE06's band edges", "program": "VASP 6.6.1, with our DFT code for the band edges and the permittivity, and pydefect 0.10.1 for the correction", "known_error": "This sort of defect wasn't checked systematically, but donors' levels deeper than 0.1 eV were 0.4 eV from measured ones on average, and anion vacancies' 0.6 eV; formation energies were 0.5 eV off for Schottky and Frenkel pairs, nearly all in halides, and a like calculation of neutral oxygen vacancies was 0.8 eV off."}, "notes": ["Charges from +1 to −1 were calculated, in a supercell of 60 atoms whose images lie 11.3 Å apart. There, at one mean-value k-point, away from Γ, VASP relaxed 13 defect structures with PBEsol, and then, with r²SCAN+rVV10, the best at each charge that the defect held. A relaxation stops, often at its first step in the second functional, once it is predicted to gain under 4 meV more in the first or 8 meV in the second, and that gain is counted. One that runs out of steps may have up to 50 meV left. The size correction (after Kumagai and Oba) uses a static permittivity of 20 to 107 by axis. Of three sites it is on the one that is lowest at a charge of +1, by 0.07 and 0.08 eV in PBEsol. Its other charges were started only there, and on another site its levels may differ. Of the four sites that Bi has, only three were calculated.", "Only the nearest neighbours are listed, so longer bonds may be left out.", "The remaining notes are on the crystal's structure and ground state.", "Without spin–orbit coupling, the gap in r²SCAN+rVV10 of a compound of Pb, Bi or Po can be far wider than the real one, as it is in PbTe and Bi₂Te₃.", "With spin–orbit coupling a gap in r²SCAN+rVV10 is usually too narrow, so it needn't be nearer the real one than the gap without."], "values": {"host_band_gap_eV": 1.68, "stable_charges": [1, -1], "further_charges_may_be_stable": true, "transition_levels": [{"charges": "+1/-1", "above_valence_band_eV": 0.95, "below_conduction_band_eV": 0.73}], "formation_energy_with_fermi_level_at_valence_band_top_eV": {"+1": 0.3, "0": 1.27, "-1": 2.2}, "formation_energy_with_fermi_level_in_mid_gap_eV": 1.14, "growth_for_these_energies": {"favours_the_defect": "most", "chemical_potentials_from_elements_at_0_K_eV": {"S": -0.02, "Bi": -1.1}, "in_equilibrium_with": ["the phases into which the crystal would decompose, in its place", "elemental Se", "solid Bi₂S₃ from the Materials Project", "solid Bi₂Se₂S (structure by analogy)"]}, "opposite_growth": {"chemical_potentials_from_elements_at_0_K_eV": {"S": -0.76, "Bi": 0.0}, "in_equilibrium_with": ["the phases into which the crystal would decompose, in its place", "elemental Bi", "solid Bi₂S₃ from the Materials Project"], "adds_to_formation_energy_eV": 1.84}, "capture_of_a_carrier": {"charge_before": -1, "captures": "hole", "zero_phonon_line_eV": 0.93, "relaxation_energy_eV": 0.31, "mean_phonon_energy_meV": 14, "huang_rhys_factor": 21.9, "classical_barrier_to_nonradiative_capture_eV": 0.31, "emission_peak_if_radiative_eV": 0.62, "emission_width_at_300_K_eV": 0.3}}, "structure": {"cell": {"a": 4.062, "b": 11.312, "c": 11.572}, "sites": [["Bi", "2a", 0, 0.0877, 0], ["Bi", "2a", 0, 0.2911, 0.3265], ["Bi", "2b", 0.5, 0.2114, 0.6505], ["Bi", "2b", 0.5, 0.4215, 0.9702], ["Se", "2a", 0, 0.0469, 0.7099], ["Se", "2a", 0, 0.3846, 0.5433], ["Se", "2b", 0.5, 0.1177, 0.4337], ["S", "2a", 0, 0.3075, 0.8651], ["S", "2b", 0.5, 0.1991, 0.1063], ["S", "2b", 0.5, 0.4456, 0.2738]], "relaxed_in": "r²SCAN+rVV10", "starting_structure": "a calculated one from the Materials Project"}, "ground_state": {"method": "r²SCAN+rVV10", "program": "our DFT code", "energy_above_hull_meV_per_atom": 11, "magnetic_order": "none"}, "notes_on_the_results": {"notes": ["Aligned by the mean electrostatic potential, HSE06's valence-band top lies 0.23 eV below r²SCAN+rVV10's, and its conduction-band bottom 0.08 eV above r²SCAN+rVV10's, whose gap is 1.38 eV with the supercell's settings. These values leave out spin–orbit coupling, which narrows the ground state's gap by 0.51 eV. Unless it is said below, a deep level stays put while those edges move, so its depth changes by that edge's shift.", "The level (+1/−1) takes more than one electron at once, but there the charge 0 lies 0.02 eV higher, so near that a negative U isn't shown.", "At a charge of +1, it has 3 Se at 2.26 to 2.29 Å, where Bi had 5 Se at 2.72 to 3.08 Å (of which 2 Se are now 3.39 to 3.42 Å away), and lies 0.7 Å off the site. At a charge of −1, it has 3 Se at 2.22 to 3.23 Å, where Bi had 5 Se at 2.72 to 3.08 Å (of which 2 Se are now 3.33 to 3.59 Å away), and lies 0.7 Å off the site.", "These energies put the crystal 11 meV per atom above its competing phases of other formulas, which is within the functional's error, so it is taken as level with them, which narrows the chemical potentials' range or fixes them.", "At a charge of −1 the defect can capture a hole from the valence-band top, which frees 0.93 eV. The atoms then move, by 4.6 amu^½ Å in mass-weighted distance, and give 0.31 eV to phonons, so the emission peaks at 0.62 eV. Of that relaxation, 0.09 eV is the correction for the cell's size, mostly for the ions' polarisation beyond it. The motion and its forces are only those within the cell. By the forces that set off that motion, the phonons' mean energy is 14 meV, and so the Huang–Rhys factor is 22. That makes the band 0.16 eV wide at half its height in the cold, and 0.30 eV at 300 K. The two states' parabolas cross 0.31 eV up, which is the classical barrier to capture without light. Any error in HSE06's gap passes into these energies. This capture is at the level (0/−1), 0.93 eV above the valence-band top and 0.75 eV below the conduction-band bottom. That isn't among the levels above, since the state at a charge of 0 misses being stable by 0.02 eV where it comes nearest. In that state, with one unpaired electron and 70% of the atoms' spin on one Se and one S, it has 4 Se at 2.22 to 3.28 Å, where Bi had 5 Se at 2.72 to 3.08 Å (of which 1 Se is now 3.52 Å away), and lies 0.7 Å off the site. Stiff modes rule the phonons' mean energy, so the Huang–Rhys factor is a lower bound. In our tests in GaN, this method's emission peaks were 0.15 to 0.9 eV too low."]}, "run_times": {"this_property": ["Our DFT code, r²SCAN single point, 2 runs (20 atoms): 25 s (20 k-points) and 49 s (84 k-points) on 4 vCPUs (AMD EPYC).", "Our DFT code, r²SCAN single point with band energies, 2 runs (20 atoms, 20 k-points): 19 s (bands at 18 k-points) and 28 s (bands at 59 k-points) on 16 vCPUs (AMD EPYC).", "Our DFT code, r²SCAN single point with band energies, 2 runs (20 atoms): 31 s (20 k-points, bands at 7 k-points) and 41 s (63 k-points, bands at 4 k-points) on 4 vCPUs (AMD EPYC).", "Our DFT code, HSE06 single point with band energies (20 atoms, 32 k-points, bands at 3 k-points): 3.5 min on 32 vCPUs (AMD EPYC).", "Our DFT code, r²SCAN DFPT Γ-point phonons, permittivity and Born charges with their ground state (20 atoms, 40 k-points, further k-points of its own for the field's response): 5.7 min on 16 vCPUs (AMD EPYC).", "pydefect, finite-size charge corrections, 13 runs: 2 to 4 s each on 4 vCPUs (Intel Xeon), summing to 37 s.", "Its runs, timed or not, include those on the perfect crystal, and any on an element, but not those behind its hull of competing phases."]}}